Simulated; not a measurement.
{"formula": "AgCuCdSiTe4", "space_group": "I-4", "property": "point defect", "of": {"defect": "Cd vacancy"}, "method": {"name": "HSE06 supercell at one k-point, with the atoms held where r²SCAN+rVV10 left them after a search in PBEsol, and corrected for its size", "program": "VASP 6.6.1, with our DFT code for the band gap and the permittivities, and pydefect 0.10.1 for the correction", "known_error": "This sort of defect wasn't checked systematically, but donors' levels deeper than 0.1 eV were 0.3 eV from measured ones on average, and anion vacancies' 0.5 eV."}, "notes": ["Charges from +2 to −2 were calculated, in a supercell of 48 atoms whose images lie 11.5 Å apart. There, at one mean-value k-point, away from Γ, VASP relaxed ten defect structures with PBEsol, and then, with r²SCAN+rVV10, the best at each charge that the defect held. A relaxation stops, often at its first step in the second functional, once it is predicted to gain under 4 meV more in the first or 8 meV in the second, and that gain is counted. One that runs out of steps may have up to 50 meV left. The size correction (after Kumagai and Oba) uses a static permittivity of 11.9 to 12.7 by axis.", "At a charge of 0 or above, the vacancy's holes can bond the anions around it in many ways. So further starting structures brought those anions together, or moved one towards the empty site. The most promising new structures, if any, were also relaxed in r²SCAN+rVV10, and count where it finds them clearly lower. A still lower one isn't ruled out.", "The remaining notes are on the crystal's structure and ground state.", "r²SCAN+rVV10 puts Cu's and Ag's filled d levels too high, so such a compound's gap is typically 0.6 to 1.1 eV too narrow, and can close.", "With spin–orbit coupling a gap in r²SCAN+rVV10 is usually too narrow, so it needn't be nearer the real one than the gap without."], "caution": "Some of these results are doubtful; see the notes after them.", "values": {"host_band_gap_eV": 1.16, "stable_charges": [0, -1, -2], "further_charges_may_be_stable": true, "transition_levels": [{"charges": "0/-1", "above_valence_band_eV": null, "below_conduction_band_eV": null}, {"charges": "-1/-2", "above_valence_band_eV": null, "below_conduction_band_eV": null}]}, "structure": {"cell": {"a": 6.231, "c": 12.021}, "sites": [["Ag", "2a", 0, 0, 0], ["Cu", "2b", 0, 0, 0.5], ["Cd", "2c", 0, 0.5, 0.25], ["Si", "2d", 0, 0.5, 0.75], ["Te", "8g", 0.2151, 0.2581, 0.6214]], "relaxed_in": "r²SCAN+rVV10", "starting_structure": "a calculated one from the Open Quantum Materials Database"}, "ground_state": {"method": "r²SCAN+rVV10", "program": "our DFT code", "energy_above_hull_meV_per_atom": 12, "magnetic_order": "none"}, "notes_on_the_results": {"notes": ["VASP then ran HSE06 on two of the defect's structures and on the perfect cell, with the atoms held. Those are the states that were stable in r²SCAN or might become so, and the hybrid hasn't tested any other charge. The valence-band top is the perfect cell's highest level, moved by r²SCAN's step from its k-point to the true top, and the gap of 1.2 eV is HSE06's by our DFT code. These values leave out spin–orbit coupling, which narrows the ground state's gap by 0.18 eV.", "A carrier is widely spread in the hybrid. In so small a cell its exchange with itself and the size correction then make its level too deep, so that isn't settled. In our tests such acceptors came out 0.15 to 0.35 eV deeper than measured.", "As the Fermi level rises through the gap, the defect's charge goes from 0 to −1, then −2. (0/−1) isn't settled: at a charge of 0, a further hole may well be held like the one before it, but this method can't show by how much. (−1/−2) isn't settled, and came out 0.40 eV above the valence-band top and 0.77 eV below the conduction-band bottom. It isn't known whether the defect can turn positive.", "Counting from the valence-band top, the study from r²SCAN+rVV10's energies, in the same gap, has (0/−1) shallow, about 0.037 eV from the valence-band top by a hydrogen-like model; (−1/−2) shallow, about 0.15 eV from the valence-band top by a hydrogen-like model.", "At a charge of −2, its 4 nearest Te (at first 2.85 Å away) move about 0.25 Å inwards. At a charge of −1, with one unpaired electron, its 4 nearest Te (at first 2.85 Å away) move about 0.2 Å inwards.", "At a charge of −1 a carrier has a wide orbital, which in so small a cell gains up to 0.09 eV too much by exchange with itself, so it may be bound that much less.", "The study in r²SCAN has these doubts, which the hybrid hasn't tested. With the Fermi level at the conduction-band bottom, Ag on Cd's site and a distant vacancy of Ag together cost 0.6 eV less, so there this vacancy may turn into such a pair."]}, "run_times": {"this_property": ["Our DFT code, r²SCAN single point, 2 runs (8 atoms): 13 s (36 k-points) and 16 s (200 k-points) on 4 vCPUs.", "Our DFT code, r²SCAN single point with band energies, 3 runs (8 atoms): from 21 s (5×5×5 k-mesh, bands at 3 k-points) to 62 s (5×5×5 k-mesh, bands at 87 k-points) on 4 vCPUs (Intel Xeon), summing to 1.8 min.", "Our DFT code, HSE06 single point with band energies (8 atoms, 75 k-points, bands at 1 k-point): 65 s on 16 vCPUs (AMD EPYC).", "Our DFT code, HSE06 single point (8 atoms, 75 k-points): 52 s on 16 vCPUs (AMD EPYC).", "Our DFT code, r²SCAN DFPT Γ-point phonons, permittivity and Born charges with their ground state (8 atoms, 200 k-points, further k-points of its own for the field's response): 1.9 min on 16 vCPUs (AMD EPYC).", "pydefect, finite-size charge corrections, 7 runs: 2 to 3 s each on 4 vCPUs, summing to 18 s.", "Its runs, timed or not, include those on the perfect crystal, and the semilocal search for the defect's structures."]}}